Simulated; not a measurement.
{"formula": "RbCe2CuS4", "space_group": "Cmcm", "property": "magnetic ordering temperature, exchange couplings and magnons", "method": {"name": "r²SCAN+rVV10 fit to collinear orders' energies, with a classical Monte Carlo", "program": "The DFT code and UppASD 6.0.2", "known_error": "Our tests had too few crystals with such spins to give its error."}, "notes": ["These values belong to the calculated collinear order, which may well not be the real one, and another order would have others.", "The couplings are from the energies of collinear orders, with the relaxed crystal held. 17 runs were made, in cells of up to 32 atoms. The k-meshes have 24 to 81 points.", "The Curie–Weiss temperature is much rougher than an ordering temperature, and can have the wrong sign where couplings compete.", "With the same couplings, quantum spins S would have mean-field and Curie–Weiss temperatures (S + 1)/S times as large as these classical ones.", "The remaining notes are on the crystal's structure and ground state.", "r²SCAN leaves the 4f electron of trivalent Ce at the Fermi level, which can make an insulator a metal. A partly filled 4f shell has several states in r²SCAN, and a calculation can end in one that is up to 0.1 eV per atom above the lowest.", "Beside the open 4f shell of trivalent Ce, Eu or Yb, the gap in r²SCAN+rVV10 usually opens at the 4f levels, and was 4 to 8 times too narrow in our tests on five oxides.", "r²SCAN+rVV10 can choose the wrong magnetic order, or give one to a crystal that really has none."], "caution": "Some of these results are doubtful; see the notes after them.", "values": {"neel_temperature_K": null}, "structure": {"cell": {"a": 4.105, "b": 14.133, "c": 13.992}, "sites": [["Rb", "4c", 0, 0.1044, 0.25], ["Ce", "8f", 0, 0.3654, 0.0601], ["Cu", "4c", 0, 0.8342, 0.25], ["S", "4a", 0, 0, 0], ["S", "4c", 0, 0.4222, 0.25], ["S", "8f", 0, 0.2606, 0.6144]], "relaxed_in": "r²SCAN+rVV10", "starting_structure": "a calculated one, made by putting other elements into a structure from the Materials Project or the Crystallography Open Database and relaxing it with the learned potential PET-OMat"}, "ground_state": {"method": "r²SCAN+rVV10", "program": "dft", "energy_above_hull_meV_per_atom": 0, "magnetic_order": "antiferromagnetic", "kind_of_order_is_decided_in_this_method": false}, "notes_on_the_results": {"notes": ["Those differ slightly, which adds to the error of any difference between the runs, and can by itself fail a check.", "The fit is too poor for any of the figures below to be given as a value. Such a misfit comes from couplings of more than two spins, from orbitals that are filled differently in different orders, or from longer couplings than could be fitted.", "They are fitted to E = −Σ J e·e over pairs of unit vectors, so a positive J favours parallel spins. There are 7 couplings, out to 7.4 Å, which take in those of longer bonds. Of the couplings, 6 are too small to tell from none, and taken as none. The fit has no separate term for one bond within that reach, at 7.17 Å, so its coupling is either missing or taken in by others. The model lacks a coupling between spins two steps apart along a row of neighbours, at 8.2 Å, which no order in a merely doubled cell can show. The fit misses the energies by 0.23 meV per spin, where those energies span 1.1 meV per spin. The spins are Ce 1.0 μB, by the orders' net moments. Spin–orbit coupling is left out, and the functional describes the f moments of Ce badly, so what follows may be far from the truth.", "The chief couplings in meV, each with the first atom's number of such neighbours and how their spins lie: Ce–Ce −0.41 (1 at 5.31 Å, opposed).", "All of one atom's couplings add up to: Ce +0.41 meV. In such a sum each counts as positive where it favours this order. In the model, parallel spins lie 0.41 meV per spin above this order, with the structure held.", "In the model this order is stable against every small turn, so no spiral, canting or other order lies lower.", "In a classical Monte Carlo (UppASD) it is disordered even at a twenty-fifth of the 1.6 K of mean field, so no ordering temperature or magnons are given. Its couplings of over a twentieth of the strongest join the spins only into small groups. The Curie–Weiss temperature is −1.6 K for these classical spins.", "The remaining notes are on the crystal's structure and ground state.", "The magnetic order is undecided, since the lowest states are too close to rank with confidence.", "The gap depends on the order: in r²SCAN+rVV10 and on the same k-points, another state, with a net moment of 1.0 μB per formula unit, has a gap that is 0.09 eV narrower."]}, "run_times": {"this_property": ["r²SCAN+rVV10 single point, 6 runs (spin-polarised): from 69 s (16 atoms, 81 k-points) to 6.2 min (32 atoms, 40 k-points) on 16 vCPUs (Intel Xeon), summing to 19 min.", "r²SCAN+rVV10 single point, 11 runs (spin-polarised): from 29 s (16 atoms, 81 k-points) to 80 s (32 atoms, 36 k-points) on 16 vCPUs (Intel Xeon), summing to 9.1 min.", "UppASD, classical Heisenberg Monte Carlo temperature scan with the model's ground state and spin waves (8 spins and 4 couplings per cell, supercells of some thousands of spins): 5 s on 16 vCPUs (AMD EPYC).", "Together these used 7.5 vCPU-hours."]}}